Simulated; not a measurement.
{"formula": "(NH4)2Mg3(HPO4)4·8H2O", "space_group": "P-1", "property": "Bader charges", "method": {"name": "r²SCAN+rVV10, with Bader's analysis of the density", "program": "our DFT code", "known_error": "In our tests on over 100 crystals, our DFT code's and VASP's mean charges of an element differed by 0.01 e in the median, and by about 0.3 e at most, in perchlorates, where our DFT code's match a calculation with all the electrons."}, "notes": ["Sites are numbered by element in the order of the structure's list, and are given only where an element's atoms differ by 0.05 e or more.", "A Bader charge is not an oxidation state: in a salt it's usually smaller, and in an alloy it also counts how the atoms share the space.", "Our own script averages the atoms' charges, and gives any maximum of the density on a bond between two like atoms of a non-metal or metalloid to those atoms.", "The remaining notes are on the crystal's structure and ground state.", "The gap in r²SCAN+rVV10 is typically 20 to 30% too narrow, by our tests."], "structure": {"cell": {"a": 6.658, "b": 7.552, "c": 10.673, "alpha": 105.26, "beta": 96.99, "gamma": 98.3}, "sites": [["N", "2i", 0.3149, 0.5292, 0.2099], ["H", "2i", 0.0154, 0.7774, 0.7222], ["H", "2i", 0.1014, 0.8207, 0.4134], ["H", "2i", 0.1522, 0.3782, 0.7309], ["H", "2i", 0.1841, 0.2691, 0.9093], ["H", "2i", 0.1786, 0.4344, 0.18], ["H", "2i", 0.2665, 0.0511, 0.2342], ["H", "2i", 0.2883, 0.8795, 0.1166], ["H", "2i", 0.2995, 0.9645, 0.4167], ["H", "2i", 0.3025, 0.6335, 0.2918], ["H", "2i", 0.3036, 0.1189, 0.6572], ["H", "2i", 0.3248, 0.0658, 0.7875], ["H", "2i", 0.3425, 0.5863, 0.134], ["H", "2i", 0.3791, 0.2178, 0.9784], ["H", "2i", 0.4312, 0.459, 0.2316], ["Mg", "1a", 0, 0, 0], ["Mg", "2i", 0.3371, 0.7644, 0.5995], ["P", "2i", 0.2021, 0.303, 0.4682], ["P", "2i", 0.2457, 0.6588, 0.871], ["O", "2i", 0.0162, 0.7796, 0.6288], ["O", "2i", 0.0627, 0.7629, 0.8723], ["O", "2i", 0.1467, 0.4412, 0.827], ["O", "2i", 0.1599, 0.2553, 0.5945], ["O", "2i", 0.1971, 0.966, 0.1492], ["O", "2i", 0.2301, 0.1709, 0.9438], ["O", "2i", 0.2531, 0.84, 0.4271], ["O", "2i", 0.2586, 0.5069, 0.4806], ["O", "2i", 0.3548, 0.1892, 0.4038], ["O", "2i", 0.3713, 0.7011, 0.0078], ["O", "2i", 0.3808, 0.0482, 0.7056], ["O", "2i", 0.3762, 0.6926, 0.7695]], "relaxed_in": "r²SCAN+rVV10", "starting_structure": "a measured one from the Crystallography Open Database"}, "values": {"mean_charges_e": {"N": -1.21, "H": 0.6, "Mg": 1.78, "P": 3.87, "O": -1.47}, "charges_of_unlike_sites_e": {"H1": 0.65, "H2": 0.63, "H3": 0.67, "H4": 0.64, "H5": 0.49, "H6": 0.64, "H7": 0.64, "H8": 0.64, "H9": 0.51, "H10": 0.64, "H11": 0.62, "H12": 0.51, "H13": 0.65, "H14": 0.51, "O1": -1.49, "O2": -1.58, "O3": -1.48, "O4": -1.53, "O5": -1.32, "O6": -1.32, "O7": -1.31, "O8": -1.6, "O9": -1.59, "O10": -1.54, "O11": -1.29, "O12": -1.6}, "mean_basin_volumes_Å3": {"N": 15.8, "H": 1.8, "Mg": 4.6, "P": 2.9, "O": 16.5}}, "ground_state": {"method": "r²SCAN+rVV10", "program": "our DFT code", "energy_above_hull_meV_per_atom": 0, "magnetic_order": "none"}, "run_times": {"this_property": ["Our DFT code, r²SCAN+rVV10 single point with Bader charges (61 atoms, 96 k-points): 44 s on 16 vCPUs (AMD EPYC)."]}}